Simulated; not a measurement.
{"formula": "CoSi", "space_group": "P2_13", "property": "Bader charges", "method": {"name": "r²SCAN, with Bader's analysis of the density", "program": "our DFT code", "known_error": "In our tests on over 100 crystals, our DFT code's and VASP's mean charges of an element differed by 0.01 e in the median, and by about 0.3 e at most, in perchlorates, where our DFT code's match a calculation with all the electrons."}, "notes": ["A Bader charge is not an oxidation state: in a salt it's usually smaller, and in an alloy it also counts how the atoms share the space.", "Our own script averages the atoms' charges, and gives any maximum of the density on a bond between two like atoms of a non-metal or metalloid to those atoms.", "Electrons between the atoms, as in an electride, count as an atom's unless the density has a maximum there."], "caution": "The crystal's structure or ground state is in some doubt; see the notes after the results.", "values": {"mean_charges_e": {"Co": -0.5, "Si": 0.5}, "mean_basin_volumes_Å3": {"Co": 10.9, "Si": 10.2}}, "structure": {"cell": {"a": 4.383}, "sites": [["Co", "4a", 0.1043, 0.1043, 0.1043], ["Si", "4a", 0.4065, 0.4065, 0.4065]], "relaxed_in": "r²SCAN", "starting_structure": "a measured one from the Crystallography Open Database"}, "ground_state": {"method": "r²SCAN", "program": "our DFT code", "energy_above_hull_meV_per_atom": 0, "magnetic_order": "none"}, "notes_on_the_results": {"notes": ["The remaining notes are on the crystal's structure and ground state.", "Learned potentials relaxed some other structures of this formula and put them higher, and DFT didn't calculate them, so one may still be lower."]}, "run_times": {"this_property": ["Our DFT code, r²SCAN single point with Bader charges (8 atoms, 1,024 k-points): 50 s on 4 vCPUs (AMD EPYC)."]}}